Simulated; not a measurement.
{"formula": "FeGa2S4", "space_group": "I-42m", "property": "dielectric response", "method": {"name": "r²SCAN finite displacements for the vibrations and the Born charges, by forces and Berry phases, and HSE06 perturbation theory for the electronic permittivity, at 0 K, in its magnetic order and averaged over that order's domains", "program": "dft", "known_error": "In our tests of this method on magnetic insulators in which HSE06 gave a value, most of them with a U, the electronic permittivity was typically 5% from the measured one (12 crystals, whose mean errors reached 10%), and the static one typically 7% (15, many measured at room temperature, whose mean errors reached 21%)."}, "notes": ["Perturbation theory here doesn't take r²SCAN with spin, so the electronic permittivity is HSE06's, on the same structure.", "The indices and the reflectance, at normal incidence, hold well below the gap and above the vibrations, and the polarisability is by Clausius and Mossotti's relation. A single permittivity is a mean over directions, and the single index and the reflectance follow from the mean electronic permittivity. The principal indices are listed lowest first, and the birefringence is their spread.", "Tensors have x along a and y in the plane of a and b, and a Born tensor is that of the atom at its site's listed position, with a row for each direction of the field.", "The listed frequencies are harmonic, at Γ and transverse, with each degenerate set given once. Stability away from Γ wasn't calculated.", "The static permittivity is for a cell that keeps its shape, so it leaves out any part from a piezoelectric strain.", "The remaining notes are on the crystal's structure and ground state.", "r²SCAN can choose the wrong magnetic order, or give one to a crystal that really has none."], "caution": "Some of these results are doubtful; see the notes after them.", "values": {"static_permittivity": 8.2, "electronic_permittivity": 5.52, "ionic_permittivity": 2.68, "refractive_index": 2.35, "principal_refractive_indices": [2.333, 2.358, 2.358], "birefringence": 0.025, "reflectance_below_the_gap": 0.162, "electronic_polarisability_Å3_per_formula_unit": 21.1, "static_permittivity_tensor": [[8.69, 0, 0], [0, 8.69, 0], [0, 0, 7.22]], "electronic_permittivity_tensor": [[5.56, 0, 0], [0, 5.56, 0], [0, 0, 5.44]], "born_charges_e": [{"site": "Fe", "mean": 1.64, "tensor": [[1.49, 0, 0], [0, 1.49, 0], [0, 0, 1.94]]}, {"site": "Ga", "mean": 2.64, "tensor": [[2.78, -0.61, 0], [0.61, 2.78, 0], [0, 0, 2.35]]}, {"site": "S", "mean": -1.73, "tensor": [[-1.76, 0.61, -0.29], [0.61, -1.76, -0.29], [-0.35, -0.35, -1.66]]}], "infrared_active_frequencies_cm-1": [107, 148, 172, 270, 300, 324, 336, 352], "permittivity_that_each_adds": [0.44, 0.14, 0.06, 0.17, 0.01, 1.33, 0.0, 0.52], "other_optical_frequencies_cm-1": [116, 221, 335, 336, 364], "highest_polar_longitudinal_frequency_cm-1": 399}, "structure": {"cell": {"a": 5.178, "c": 10.967}, "sites": [["Fe", "2a", 0, 0, 0], ["Ga", "4d", 0, 0.5, 0.25], ["S", "8i", 0.2437, 0.2437, 0.3759]], "relaxed_in": "r²SCAN", "starting_structure": "a calculated one from the Alexandria database"}, "ground_state": {"method": "r²SCAN", "program": "dft", "energy_above_hull_meV_per_atom": 0, "magnetic_order": "antiferromagnetic"}, "notes_on_the_results": {"notes": ["Of the 2.68 that the ions add to the mean permittivity, 1.33 comes from the vibration at 324 cm⁻¹ (kinetic energy 72% S and 25% Ga), 0.52 from that at 352 cm⁻¹ (60% S and 37% Ga) and 0.44 from that at 107 cm⁻¹ (35% Fe, 34% S and 31% Ga). The polar vibrations' mean frequency, weighted by what each adds and taken over inverse squares, is 201 cm⁻¹.", "The lowest optical vibration's kinetic energy is 35% Fe, 34% S and 31% Ga, and the highest one's 83% S and 17% Ga.", "Where the gap without exact exchange is narrow or closed, as it is here, HSE06's electronic permittivity can be far off.", "For comparison, the crystal was relaxed again and calculated wholly in PBEsol, with a U of 3.5 eV on Fe. Its volume there is 1.6% smaller. Its gap on the k-mesh is then 1.77 eV. That gives a mean electronic permittivity of 6.61 and a static one of 9.33, with the lowest vibration at 102 cm⁻¹. That relaxation, and any run in PBEsol with phonons or Berry phases, count in this record's times, but not in its values.", "The remaining notes are on the crystal's structure and ground state.", "Without a U, the gap in r²SCAN of a compound with moments on an open d shell can be several times too narrow."]}, "run_times": {"this_property": ["r²SCAN finite-difference Γ-point phonons with their ground state (14 atoms, 100 k-points, spin-polarised): 13 min on 16 vCPUs (Intel Xeon).", "r²SCAN single point with Berry-phase polarisation, 22 runs (14 atoms, 7×7×7 k-mesh, spin-polarised): 22 s to 2.1 min each on 16 vCPUs, summing to 22 min.", "HSE06 single point (14 atoms, 30 k-points, spin-polarised): 35 s on 16 vCPUs (AMD EPYC).", "HSE06 DFPT permittivity and Born charges with their ground state (14 atoms, 30 k-points, further k-points of its own for the field's response, spin-polarised): 7.1 min on 32 vCPUs (Intel Xeon).", "PBEsol+U single point, 4 runs (14 atoms, spin-polarised): from 9 s (25 k-points, light settings) to 13 s (30 k-points) on 4 vCPUs (AMD EPYC), summing to 41 s.", "PBEsol+U single point (14 atoms, 144 k-points, spin-polarised): 12 s on 16 vCPUs (AMD EPYC).", "PBEsol+U search for the lowest filling of the orbitals, 2 runs (14 atoms, 15 k-points, spin-polarised, light settings): 11 s each on 4 vCPUs (AMD EPYC).", "PBEsol+U relaxation (14 atoms, 30 k-points, spin-polarised, 6 steps): 17 s on 16 vCPUs (AMD EPYC).", "PBEsol+U single point with band energies, 2 runs (14 atoms, 144 k-points, spin-polarised): 8 s (bands at 5 k-points) and 27 s (bands at 77 k-points) on 16 vCPUs (AMD EPYC).", "PBEsol+U DFPT Γ-point phonons, permittivity and Born charges with their ground state (14 atoms, 64 k-points, further k-points of its own for the field's response, spin-polarised): 2.0 min on 16 vCPUs (AMD EPYC).", "Together these used 14 vCPU-hours."]}}